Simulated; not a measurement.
{"formula": "La(H2PO2)3", "space_group": "P-1", "property": "lattice thermal conductivity", "of": {"temperature_K": 300}, "method": {"name": "the phonons' Boltzmann equation with three-phonon, four-phonon and isotope scattering, and wave-like tunnelling between branches, on forces from r²SCAN", "program": "The DFT code, and phono3py 4.13, with our own scripts for the force constants, the four-phonon rates and the isotopes' scattering", "known_error": "In our test of r²SCAN near 300 K on 44 crystals that are bonded in three dimensions, it lay typically 13% above single crystals' measured values and 50% above polycrystals', and one in ten was off by a factor of 2. None of those was a metal or a magnet, or held hydrogen. Our first tests had four-phonon rates from the quartic constants alone. With this record's method, on r²SCAN's or r²SCAN+rVV10's forces from the DFT code, 68 crystals' conductivities near 300 K lay a median of 12% above their measured values, and missed them by a factor of 1.3 on average. Most of those have no molecular ion."}, "notes": ["The conductivity is a mean over directions, for the perfect lattice as it is at 0 K, whether or not that survives to this temperature.", "The force constants were fitted to the forces in 142 randomly displaced supercells, with Born charges found by perturbation theory with r²SCAN.", "The strongest bonds set the cubic forces' share, which says little of a loosely held atom.", "The carriers' medians are weighted by the heat that each mode carries, and that of the free path needn't be the product of the other two. These medians follow whichever modes still carry the heat, so more scattering can raise them.", "Branches are counted from the lowest at each wavevector.", "The phonons' mesh has 175 wavevectors, and a listed mode's share of the heat is that of all its equivalent wavevectors together. The modes nearest Γ also stand for the longer waves that the mesh misses, so their shares, and those of the lowest frequencies, depend on the mesh.", "Tunnelling between branches is in the conductivity, and is left out of the shares of the heat and of the medians.", "Hydrogen's zero-point motion is large, and its effect on the force constants is left out. In our test, r²SCAN gave LiH 1.5 times its measured conductivity, and NaH 3 times a pressed pellet's.", "An element's sites are numbered in the order in which the structure lists them.", "Wavevectors q are in the reciprocal axes of the conventional cell.", "The remaining notes are on the crystal's structure and ground state.", "The gap in r²SCAN is typically 20 to 30% too narrow, by our tests."], "structure": {"cell": {"a": 6.783, "b": 7.097, "c": 8.862, "alpha": 82.21, "beta": 74.59, "gamma": 71.83}, "sites": [["La", "2i", 0.2288, 0.4203, 0.1441], ["H", "2i", 0.1241, 0.8469, 0.6756], ["H", "2i", 0.1551, 0.9366, 0.8975], ["H", "2i", 0.2927, 0.8232, 0.3349], ["H", "2i", 0.2966, 0.4121, 0.5577], ["H", "2i", 0.3334, 0.0917, 0.5604], ["H", "2i", 0.399, 0.1401, 0.8107], ["P", "2i", 0.1784, 0.2785, 0.5628], ["P", "2i", 0.2204, 0.7756, 0.802], ["P", "2i", 0.3969, 0.8624, 0.1792], ["O", "2i", 0.0166, 0.2873, 0.7191], ["O", "2i", 0.0951, 0.3086, 0.4165], ["O", "2i", 0.1245, 0.612, 0.893], ["O", "2i", 0.2814, 0.0651, 0.1198], ["O", "2i", 0.4271, 0.6875, 0.0834], ["O", "2i", 0.4601, 0.7159, 0.7403]], "relaxed_in": "r²SCAN", "starting_structure": "a measured one from the Crystallography Open Database"}, "values": {"conductivity_W_per_m_K": 1.5, "conductivity_by_axis_W_per_m_K": {"a": 1.6, "b": 1.5, "c": 1.4}, "principal_conductivities_W_per_m_K": [1.2, 1.6, 1.8], "isotopically_pure_conductivity_W_per_m_K": 1.5, "conductivity_in_100_nm_grains_W_per_m_K": 1.2, "conductivity_by_axis_within_one_100_nm_grain_W_per_m_K": {"a": 1.3, "b": 1.2, "c": 1.1}, "frequency_below_which_heat_is_carried_in_100_nm_grains_cm-1": {"50%": 44, "90%": 120}, "percent_of_heat_by_the_lowest_three_branches_in_100_nm_grains": 78, "lattice_thermal_diffusivity_mm2_per_s": 0.86, "isochoric_heat_capacity_MJ_per_m3_K": 1.77, "heat_carriers": {"median_free_path_nm": 22, "median_speed_km_per_s": 2.1, "median_lifetime_ps": 8.2, "percent_of_heat_capacity_that_carries_half_the_heat": 0.75}, "frequency_below_which_heat_is_carried_cm-1": {"50%": 40, "90%": 102}, "percent_of_heat_by_frequency_cm-1": {"0 to 20": 13, "20 to 40": 37, "40 to 60": 30, "60 to 80": 6, "80 to 100": 4, "100 to 120": 2, "120 to 140": 1, "140 to 160": 1, "160 to 180": 1, "over 180": 5}, "percent_of_heat_by_branch": {"1": 28, "2": 30, "3": 25, "4": 2, "5": 2, "6": 1, "7 to 96": 13}, "modes_that_carry_the_most_heat": [{"branch": 3, "at": "q = (0, 0, 1/5)", "equivalent_wavevectors": 2, "frequency_cm-1": 30, "speed_km_per_s": 3.8, "lifetime_ps": 16, "percent_of_heat": 3.4}, {"branch": 3, "at": "q = (1/7, 0, 0)", "equivalent_wavevectors": 2, "frequency_cm-1": 34, "speed_km_per_s": 4.2, "lifetime_ps": 12, "percent_of_heat": 3.1}, {"branch": 2, "at": "q = (1/7, 0, 0)", "equivalent_wavevectors": 2, "frequency_cm-1": 19, "speed_km_per_s": 2.7, "lifetime_ps": 27, "percent_of_heat": 2.9}, {"branch": 3, "at": "q = (0, 1/5, 0)", "equivalent_wavevectors": 2, "frequency_cm-1": 47, "speed_km_per_s": 4.1, "lifetime_ps": 8.6, "percent_of_heat": 2.8}, {"branch": 1, "at": "q = (1/7, 0, 0)", "equivalent_wavevectors": 2, "frequency_cm-1": 16, "speed_km_per_s": 2.1, "lifetime_ps": 37, "percent_of_heat": 2.4}, {"branch": 2, "at": "q = (0, 1/5, 0)", "equivalent_wavevectors": 2, "frequency_cm-1": 22, "speed_km_per_s": 2.3, "lifetime_ps": 21, "percent_of_heat": 2.2}, {"branch": 3, "at": "q = (1/7, 0, 1/5)", "equivalent_wavevectors": 2, "frequency_cm-1": 36, "speed_km_per_s": 3.7, "lifetime_ps": 11, "percent_of_heat": 2.2}, {"branch": 2, "at": "q = (1/7, 1/5, 0)", "equivalent_wavevectors": 2, "frequency_cm-1": 30, "speed_km_per_s": 2.8, "lifetime_ps": 14, "percent_of_heat": 2.1}], "heat_capacity_weighted_anharmonic_linewidth_percent_of_frequency": 2.8, "cubic_forces_at_classical_thermal_displacements_percent_of_harmonic": 16, "four_phonon_percent_of_heat_carrying_phonons_scattering": 8, "tunnelling_percent_of_conductivity": 15}, "ground_state": {"method": "r²SCAN", "program": "dft", "energy_above_hull_meV_per_atom": 48, "magnetic_order": "none"}, "notes_on_the_results": {"notes": ["The isotopes' scattering is by Tamura's formula, with each atom's density of modes from our own sum over 10,416 wavevectors, in place of phono3py's widths.", "The four-phonon rates are our own sum of the golden rule. Beside the quartic constants, their amplitude has the cubic ones in second order, which cancel much of the quartic term where stiff bonds swing.", "Resonances, which the three-phonon rates already count, are subtracted from the four-phonon ones, and a rate that then falls below zero is set to zero.", "The direction of the lowest principal value lies 36° from c.", "The mean conductivity may not be converged, since in the relaxation-time approximation it changes by 16% between a coarser mesh of phonons and this one.", "The value along b is rough, since in the relaxation-time approximation it changes by 51% between a coarser mesh of phonons and this one.", "The conductivity would be 7% higher without four-phonon scattering, and unchanged in the relaxation-time approximation.", "Our own correction for the longest sound waves, which phono3py's mesh samples poorly, gives 17% of the conductivity.", "The grains' walls are taken to scatter every phonon. The conductivity in grains includes 0.23 W/(m K) of tunnelling, which was calculated again with the walls' scattering added to the modes' widths. The values by axis within one grain include tunnelling.", "Tunnelling isn't calculated again for the mean values without four-phonon scattering and with one isotope of each element, but is held at 0.23 W/(m K).", "By the fitted force constants, the lowest optical mode at Γ is 73 cm⁻¹, with 38% of its kinetic energy on O (18% on O6), 31% on P (23% on P2) and 28% on La; and the lowest mode of the waves that double the cell, at q = (0, 0, 1/2), is 25 cm⁻¹, moving the atoms mostly along b, with 48% of its kinetic energy on La, 28% on O and 23% on P (12% on P3). Under 40 cm⁻¹ the fit can be off by tens of cm⁻¹, and can hide a weak instability. A mode can be low because its atoms are heavy, so these shares needn't show which atom is held most loosely.", "A separate calculation of its harmonic spectrum, by frozen waves, found no imaginary mode at its own wavevectors."]}, "run_times": {"this_property": ["Drawing of randomly displaced supercells: 6 s on 4 vCPUs (AMD EPYC).", "r²SCAN single point, 142 runs: from 5 s (128 atoms, 2 k-points) to 30 s (160 atoms, 6 k-points) on 16 vCPUs, summing to 31 min.", "r²SCAN single point, 4 runs (96 atoms, 2 k-points): 13 to 18 s each on 4 vCPUs (Intel Xeon), summing to 58 s.", "r²SCAN DFPT permittivity and Born charges with their ground state (32 atoms, 32 k-points, further k-points of its own for the field's response): 17 s on 16 vCPUs (Intel Xeon).", "phono3py and our own script, phonon Boltzmann transport with three-phonon scattering and randomly sampled four-phonon processes, after a fit of force constants to given forces (32 atoms, 175 three-phonon q-points): 30 min on 60 vCPUs (Intel Xeon).", "Together these used 39 vCPU-hours."]}}